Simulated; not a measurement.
{"formula": "TiS2", "space_group": "P-3m1", "property": "self-trapping of a carrier as a small polaron", "of": {"carrier": "electron"}, "method": {"name": "r²SCAN+rVV10 supercell at one k-point, searched from several distortions in PBEsol, with the carrier's self-interaction avoided by taking its energy from an orbital of the distorted, neutral cell and its forces from a run with a twentieth of it", "program": "VASP 6.6.1, with our DFT code for the permittivities", "known_error": "In 34 cases in oxides and halides, of which only three were free holes, it agreed with measurement on whether a carrier traps itself."}, "notes": ["A starting distortion around a single atom was calculated for Ti, and for no other element."], "caution": "The crystal's structure or ground state is in some doubt; see the notes after the results.", "structure": {"cell": {"a": 3.411, "c": 5.74}, "sites": [["Ti", "1a", 0, 0, 0], ["S", "2d", "1/3", "2/3", 0.2448]], "relaxed_in": "r²SCAN+rVV10", "starting_structure": "a measured one from the Crystallography Open Database"}, "values": {"trapping_energy_eV": 0.0}, "ground_state": {"method": "r²SCAN+rVV10", "program": "our DFT code", "energy_above_hull_meV_per_atom": 0, "magnetic_order": "none"}, "notes_on_the_results": {"notes": ["The supercell has 54 atoms, and its images lie 10.2 Å apart. In that cell, at one mean-value k-point, away from Γ, VASP relaxed two starting distortions with PBEsol, in which none bound the electron, and then the likeliest of them with r²SCAN+rVV10. In r²SCAN+rVV10, at that k-point, the undistorted cell's lowest empty orbital is 89% on Ti and 11% on S, counting only what lies within spheres about the atoms, which would miss much of it if it is s-like.", "No self-trapped electron was found. From the likeliest starting structure it spread too far to count as localised in both functionals, even when the forces that it exerts on the atoms were artificially increased. So the trapping energy is given as 0. A large polaron, wider than the cell, isn't ruled out.", "The remaining notes are on the crystal's structure and ground state.", "In r²SCAN+rVV10, a gap as narrow as this crystal's is often half the real one, or less."]}, "run_times": {"this_property": ["Our DFT code, r²SCAN single point, 2 runs (3 atoms): 4 s (196 k-points) and 5 s (847 k-points) on 4 vCPUs (AMD EPYC).", "Our DFT code, r²SCAN single point with band energies, 3 runs (3 atoms, 450 k-points): from 4 s (bands at 6 k-points) to 6 s (bands at 232 k-points) on 4 vCPUs (AMD EPYC), summing to 15 s.", "Our DFT code, r²SCAN DFPT Γ-point phonons, permittivity and Born charges with their ground state (3 atoms, 847 k-points, 1,372-point k-mesh for the density and further k-points of its own for the field's response): 27 s on 16 vCPUs (AMD EPYC)."]}}